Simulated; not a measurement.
{"formula": "BaAgSb", "space_group": "P6_3/mmc", "property": "point defect", "of": {"defect": "La on Ba's site"}, "method": {"name": "r²SCAN+rVV10 supercell at one k-point, searched from several starting structures in PBEsol, corrected for its size, and set against HSE06's band edges", "program": "VASP 6.6.1, with our DFT code for the band edges and the permittivity, and pydefect 0.10.1 for the correction", "known_error": "Twenty donors' levels were 0.15 eV from measured ones on average, but the seven deeper than 0.1 eV were 0.4 off and the worst 1.4; formation energies were 0.5 eV off for Schottky and Frenkel pairs, nearly all in halides, and a like calculation of neutral oxygen vacancies was 0.8 eV off."}, "notes": ["Charges from +1 to −3 were calculated, in a supercell of 48 atoms whose images lie 9.7 Å apart. There, at one mean-value k-point, away from Γ, VASP relaxed 18 defect structures with PBEsol, and then, with r²SCAN+rVV10, the best at each charge that the defect held. A relaxation stops, often at its first step in the second functional, once it is predicted to gain under 4 meV more in the first or 8 meV in the second, and that gain is counted. One that runs out of steps may have up to 50 meV left. The size correction (after Kumagai and Oba) uses a static permittivity of 19 to 20 by axis.", "Where La has a partly filled d or f shell, its levels are less sure, since r²SCAN misplaces such a shell.", "Only the nearest neighbours are listed, so longer bonds may be left out.", "The remaining notes are on the crystal's structure and ground state.", "With spin–orbit coupling a gap in r²SCAN+rVV10 is usually too narrow, so it needn't be nearer the real one than the gap without."], "caution": "Some of these results are doubtful; see the notes after them.", "values": {"host_band_gap_eV": 0.51, "stable_charges": [1, 0], "transition_levels": [{"charges": "+1/0", "above_valence_band_eV": null, "below_conduction_band_eV": null}], "formation_energy_with_fermi_level_at_valence_band_top_eV": {"+1": 0.47, "0": null, "-1": 1.53}, "formation_energy_with_fermi_level_in_mid_gap_eV": 0.73, "growth_for_these_energies": {"favours_the_defect": "most", "chemical_potentials_from_elements_at_0_K_eV": {"La": -1.46, "Ba": -1.2}, "in_equilibrium_with": ["elemental Ag", "solid LaSb from the Materials Project"]}, "unpaired_electrons": {"+1": 0, "0": 1}}, "structure": {"cell": {"a": 4.843, "c": 9.202}, "sites": [["Ba", "2a", 0, 0, 0], ["Ag", "2c", "1/3", "2/3", 0.25], ["Sb", "2d", "1/3", "2/3", 0.75]], "relaxed_in": "r²SCAN+rVV10", "starting_structure": "a calculated one from the Materials Project"}, "ground_state": {"method": "r²SCAN+rVV10", "program": "our DFT code", "energy_above_hull_meV_per_atom": 0, "magnetic_order": "none"}, "notes_on_the_results": {"notes": ["Aligned by the mean electrostatic potential, HSE06's valence-band top lies 0.17 eV below r²SCAN+rVV10's, and its conduction-band bottom 0.16 eV above r²SCAN+rVV10's, whose gap is 0.18 eV with the supercell's settings. These values leave out spin–orbit coupling, which narrows the ground state's gap by 0.16 eV. Unless it is said below, a deep level stays put while those edges move, so its depth changes by that edge's shift.", "It isn't known whether the defect can turn negative.", "At a charge of +1, it has 6 Sb at 3.49 Å, 6 Ag at 3.57 Å and 5 Ba at 4.57 to 4.84 Å, where Ba had 6 Ag at 3.62 Å, 6 Sb at 3.62 Å and 5 Ba at 4.60 to 4.84 Å. At a charge of 0, with one unpaired electron and 40% of the atoms' spin on one La, it has 6 Sb at 3.49 to 3.52 Å, 6 Ag at 3.50 to 3.57 Å and 5 Ba at 4.54 to 4.84 Å, where Ba had 6 Ag at 3.62 Å, 6 Sb at 3.62 Å and 5 Ba at 4.60 to 4.84 Å.", "At a charge of 0 the electron settles on La, whose empty 4f levels r²SCAN puts too low, so that charge's energy and levels aren't settled.", "These numbers aren't settled, and are only for information. With the Fermi level at the valence-band top, the formation energy came out at 0.90 eV at a charge of 0 and 3.61 eV at −3. Counted from the valence-band top, the runs put the level (+1/0) at 0.42 eV.", "The remaining notes are on the crystal's structure and ground state.", "In r²SCAN+rVV10, a gap as narrow as this crystal's is often half the real one, or less."]}, "run_times": {"this_property": ["Our DFT code, r²SCAN single point, 2 runs (6 atoms): 6 s (75 k-points) and 8 s (256 k-points) on 4 vCPUs (AMD EPYC).", "Our DFT code, r²SCAN single point with band energies, 4 runs (6 atoms): from 5 s (144 k-points, bands at 4 k-points) to 11 s (196 k-points, bands at 84 k-points) on 4 vCPUs (AMD EPYC), summing to 30 s.", "Our DFT code, HSE06 single point (6 atoms, 108 k-points): 20 s on 16 vCPUs (AMD EPYC).", "Our DFT code, r²SCAN DFPT Γ-point phonons, permittivity and Born charges with their ground state (6 atoms, 196 k-points, 726-point k-mesh for the density and further k-points of its own for the field's response): 65 s on 16 vCPUs (AMD EPYC).", "pydefect, finite-size charge corrections, 24 runs: 2 to 4 s each on 4 vCPUs (Intel Xeon), summing to 56 s.", "Its runs, timed or not, include those on the perfect crystal, and any on an element, but not those behind its hull of competing phases."]}}